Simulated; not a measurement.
{"title": "On bare anatase TiO₂(101), one Ti atom takes 3 acnac", "sort": "removal by an acid", "process": "A model of a step in thermal atomic layer etching. Materials and reagents are varied systematically, so this pair needn't be a known or workable etch.", "surface": "bare anatase TiO₂(101). The reacting atom is one of the top Ti atoms, chosen for its low coordination. It starts with 5 O as neighbours.", "notation": "Each energy is that of its equation's right side less the left, so it's negative where energy is released. What isn't in square brackets is a gas. acnac is 4-iminopent-2-en-2-olate.", "series": [{"series": "On oxides, a metal atom takes 3 acnac", "what_changes": "the surface", "here": "bare anatase TiO₂(101)"}, {"series": "On bare anatase TiO₂(101), one Ti atom takes 3 of an anionic ligand", "what_changes": "the ligand", "here": "acnac"}, {"series": "On bare anatase TiO₂(101), one Ti atom takes one acnac after another", "what_changes": "their number", "here": 3}], "method": {"slab": "The slab was cut from the bulk crystal, with 4 corrugated layers, of which the lowest is held. Its back is bare and relaxed. For this record DFT relaxed all but the 48 held atoms of the slab's 192 (Ti₆₄O₁₂₈), in a periodic cell of 12.73 by 12.73 Å at 107° (1.55 nm²) that is 32.5 Å high.", "dft": "Plane-wave PAW DFT in our DFT code, with a cutoff of 570 eV (around which the plane waves fade out), the Γ point alone, Gaussian smearing of 0.02 eV and a dipole correction. Each gas is one molecule in a box, at the same cutoff. Structures were converged on r²SCAN+rVV10's own forces, to 0.03 eV/Å unless a doubt says otherwise, by our optimiser, in which a learned potential only chooses the next point. Each energy is then a single point with a search for lower electronic states, magnetic ones included. The values in HSE06-D3(BJ), rev-vdW-DF2, RPBE and ωB97M-V are such single points on r²SCAN+rVV10's structures, and not those methods' own minima or saddles. RPBE has no dispersion term, so can put a state that dispersion binds, as it does a large adsorbed molecule, far too high.", "search": "Each changed surface was searched with the potential PET-MAD-S 1.6, learned from r²SCAN without spin, with D3(BJ) added, in 432 to 528 relaxations from random starts, short hot dynamics, ligands placed anew, hops of anions and hops of protons. Only forms in which every ligand is whole and bonded to the reacting atom, and no other metal atom has moved by over 1.6 Å, were counted. Those counts include a deeper search, from new starts and with more moves of anions, for the surface with 2 acnac on its Ti atom and 2 H on its O atoms and the surface with 3 acnac on its Ti atom and 3 H on its O atoms. More starts were then made from these states' forms and their relatives' (with other ligands, or more or fewer, on this slab or a like one), and most were first relaxed and ranked with a second learned potential. Such a start led DFT to the given form of [the surface with 2 acnac on its Ti atom and 2 H on its O atoms] and [the surface with 3 acnac on its Ti atom and 3 H on its O atoms]. This record's counts and times leave out that ranking, and the starts that weren't kept. Molecules' shapes and spins were searched with the learned potential OrbMol-v2. DFT relaxed the lowest one or few of each, and its own lowest is given. A lower form may exist."}, "known_errors": ["This sort missed our check against whether acetylacetone etches oxide powders continuously, a little or not at all, which tests only an order. Over 9 cases, the energy of an atom's whole removal from one flat face in r²SCAN+rVV10 put 7 of 20 like pairs (35%) in the measured order, where the mark was 75% and chance gives 50%. So these energies alone don't tell which oxides an acid etches. No other acid was tested. Split afterwards, 4 of 6 pairs of one valence were right, but only 3 of the other 14. The likely reason is that these energies lack the entropy of the gas that is used up, and so favour a metal that takes more ligands.", "A search with twice the effort and another seed led DFT to a form of one of the changed surfaces over 0.1 eV lower in 11 of 46 repeated cases (by up to 1.33 eV). Those repeats were made without any deeper search. On halides, slabs with 1.5 to 2.1 times the atoms changed 12 cases' energies by 0.076 eV on average (2.1% of their mean size), and by at most 0.22. VASP, on the same structures and where it found the same total moments, changed 26 cases' energies by 0.035 eV on average (1.3% of their mean size), and by at most 0.18. A finer k-mesh changed 24 cases' energies by 0.007 eV on average (0.2% of their mean size), and by at most 0.08.", "With two or more ligands on the atom, one search alone can miss a far lower form. ", "Molecules and crystals passed our check of the changes between like cases, against measured or tabulated enthalpies, which include the vibrations that these energies lack. r²SCAN+rVV10's mean errors, with their shares of the enthalpies' mean size, were 0.17 eV (5%) for 19 sublimations of halides, 0.10 eV (9%) for 13 gaseous dimers and adducts, 0.31 eV (33%) for 9 gas reactions that each exchange two to four F for Cl (half of it from InF₃ alone) and 0.33 eV (35%) for 4 reactions that form gaseous acetylacetonates. In the first two groups its values mostly lie above the enthalpies. On r²SCAN+rVV10's structures the four shares were 4, 8, 50 and 52% in HSE06-D3(BJ); 11, 10, 39 and 46% in rev-vdW-DF2; 43, 42, 41 and 53% in RPBE; 4, 5, 35 and 24% in ωB97M-V.", "Energies are electronic ones, extrapolated to no smearing, with no zero-point, thermal or entropy terms and no spin–orbit coupling. They hold for this slab and coverage, and the slab's size wasn't varied for this case.", "These are differences between minima. No barrier was calculated, nor any decomposition of the ligands, and each gas is the one written molecule, though some would condense or form larger ones."], "doubts": ["Some of these results are doubtful; see the notes after them."], "values": [{"quantity": "energy to take up the last ligand from its acid", "definition": "[the surface with 2 acnac on its Ti atom and 2 H on its O atoms] + Hacnac → [the surface with 3 acnac on its Ti atom and 3 H on its O atoms]", "eV": {"r²SCAN+rVV10": -0.62, "HSE06-D3(BJ)": -0.6, "rev-vdW-DF2": -0.59, "RPBE": 0.07, "ωB97M-V": -0.67}, "agreement": "The 4 methods with dispersion agree on the sign, and span 0.08 eV, or 13% of r²SCAN+rVV10's value. RPBE, without dispersion, has the opposite sign to r²SCAN+rVV10."}], "notes": ["In the search for the surface with 2 acnac on its Ti atom and 2 H on its O atoms, the learned potential met a form 0.54 eV below the given one, in which a ligand was no longer bonded to the reacting atom, and which DFT didn't calculate. That form was passed over, so the state may be metastable.", "With 2 acnac, the Ti atom has moved 2.4 Å from its site, and is already partly removed.", "In the search for the surface with 3 acnac on its Ti atom and 3 H on its O atoms, the learned potential met a form 1.09 eV below the given one, in which a ligand was no longer bonded to the reacting atom, and which DFT didn't calculate. That form was passed over, so the state may be metastable.", "With 3 acnac, the Ti atom has moved 3.2 Å from its site, and is already partly removed."], "states": {"about": "All of these are r²SCAN+rVV10's, unless a key names another method. An atom's number is its place in the cell, and a bonded neighbour is any atom within about 1.3 times the sum of the covalent radii. A slab's gap and edges are those of the whole thin slab at its k-points, surface states and underside included, so they aren't the material's own. The dipole is the whole cell's, and is positive where its positive end is on top. Numbers differ from state to state. Positions are those of the reacting atom, its ligands and their bonded neighbours, or of the atoms around a vacancy, with the vacuum along +z.", "each": [{"state": "the starting surface", "formula": "Ti₆₄O₁₂₈", "bonded_neighbours_Å": {"Ti181": "O149 1.77, O189 1.82, O173 1.97, O175 1.97, O164 2.03"}, "bonds_that_tie_it_to_the_surface_Å": {"Ti181": [1.77, 1.82, 1.97, 1.97, 2.03]}, "bader_charges_e": {"Ti181": 2.29}, "gap_eV": {"r²SCAN+rVV10": 2.84, "HSE06-D3(BJ)": 3.98}, "band_edges_from_the_vacuum_eV": {"r²SCAN+rVV10": {"highest_filled": -7.83, "lowest_empty": -4.99}, "HSE06-D3(BJ)": {"highest_filled": -8.55, "lowest_empty": -4.58}}, "dipole_e_Å": 0.01, "positions_Å": "O149 4.03 8.75 16.42; O164 6.37 7.03 17.39; O173 4.08 6.37 18.14; O175 6.32 9.41 18.14; Ti181 4.79 8.19 17.92; O189 3.51 9.14 18.80"}, {"state": "the surface with 2 acnac on its Ti atom and 2 H on its O atoms", "formula": "Ti₆₄C₁₀H₁₈N₂O₁₃₀", "other_starts_relaxed_by_dft_lie_higher_by_eV": [0.52, 0.69, 0.69, 1.01, 1.05, 1.12], "bonded_neighbours_Å": {"Ti181": "O189 1.79, O195 1.89, O173 2.01, O187 2.02, O210 2.15, N216 2.06", "H193": "O149 0.98", "H194": "O175 0.97"}, "bonds_that_tie_it_to_the_surface_Å": {"Ti181": [1.79, 2.01, 2.02]}, "ligands'_bonds_to_metal_atoms_Å": ["acnac: O195–Ti181 1.89, N201–Ti182 2.15", "acnac: O210–Ti179 2.21, O210–Ti181 2.15, N216–Ti181 2.06"], "rise_from_its_starting_place_Å": 1.61, "bader_charges_e": {"Ti181": 2.32, "O195": -1.23, "N201": -1.3, "O210": -1.28, "N216": -1.31, "sum over the ligands": -1.07}, "gap_eV": {"r²SCAN+rVV10": 1.87, "HSE06-D3(BJ)": 2.74}, "dipole_e_Å": 1.13}, {"state": "the surface with 3 acnac on its Ti atom and 3 H on its O atoms", "formula": "Ti₆₄C₁₅H₂₇N₃O₁₃₁", "other_starts_relaxed_by_dft_lie_higher_by_eV": [0.22, 0.3, 0.33, 0.46, 0.47, 0.48], "bonded_neighbours_Å": {"Ti181": "O189 1.86, O196 1.92, O211 1.93, O226 2.01, N232 2.08, N202 2.09", "H193": "O173 0.97", "H194": "O149 0.97", "H195": "O175 0.97"}, "bonds_that_tie_it_to_the_surface_Å": {"Ti181": [1.86]}, "ligands'_bonds_to_metal_atoms_Å": ["acnac: O196–Ti181 1.92, N202–Ti181 2.09", "acnac: O211–Ti181 1.93, N217–Ti182 2.13", "acnac: O226–Ti181 2.01, N232–Ti181 2.08"], "rise_from_its_starting_place_Å": 2.91, "bader_charges_e": {"Ti181": 2.32, "O196": -1.21, "N202": -1.3, "O211": -1.23, "N217": -1.32, "O226": -1.23, "N232": -1.3, "sum over the ligands": -1.58}, "gap_eV": {"r²SCAN+rVV10": 1.77, "HSE06-D3(BJ)": 2.59}, "band_edges_from_the_vacuum_eV": {"r²SCAN+rVV10": {"highest_filled": -5.18, "lowest_empty": -3.41}, "HSE06-D3(BJ)": {"highest_filled": -5.62, "lowest_empty": -3.03}}, "dipole_e_Å": 1.35, "positions_Å": "O149 4.00 8.76 16.46; O173 3.99 6.20 18.35; O175 6.43 9.54 18.28; Ti181 3.74 9.10 20.83; Ti182 -0.42 9.71 18.15; O189 3.45 9.22 19.00; H193 3.92 7.12 18.66; H194 4.74 8.21 16.78; H195 5.52 9.38 18.56; O196 5.21 7.86 20.86; C197 6.42 7.87 21.35; C198 7.06 6.53 21.47; C199 7.07 9.03 21.67; C200 6.55 10.31 21.34; C201 7.50 11.47 21.40; N202 5.32 10.48 20.95; H203 8.07 6.60 21.88; H204 6.44 5.88 22.10; H205 7.11 6.06 20.48; H206 8.09 8.97 22.01; H207 7.04 12.40 21.08; H208 7.87 11.59 22.43; H209 8.38 11.28 20.78; H210 5.14 11.43 20.61; O211 2.41 7.74 21.08; C212 1.60 7.27 21.99; C213 2.22 6.29 22.94; C214 0.28 7.62 22.06; C215 -0.40 8.47 21.12; C216 -1.85 8.73 21.35; N217 0.17 8.96 20.06; H218 2.60 5.44 22.37; H219 3.07 6.76 23.43; H220 1.51 5.94 23.69; H221 -0.31 7.20 22.86; H222 -2.44 7.87 21.01; H223 -2.05 8.86 22.42; H224 -2.19 9.60 20.79; H225 1.13 8.62 19.99; O226 3.76 9.24 22.84; C227 3.60 10.22 23.64; C228 4.12 10.01 25.03; C229 2.94 11.40 23.30; C230 2.31 11.58 22.05; C231 1.39 12.75 21.87; N232 2.51 10.77 21.04; H233 5.19 9.80 24.98; H234 3.94 10.86 25.68; H235 3.64 9.12 25.46; H236 2.80 12.15 24.07; H237 1.91 13.56 21.35; H238 0.54 12.48 21.24; H239 1.03 13.13 22.82; H240 1.90 10.96 20.25"}, {"state": "Hacnac", "formula": "C₅H₉NO", "bonded_neighbours_Å": {"H1": "N8 1.02"}, "bader_charges_e": {"H1": 0.51, "O2": -1.21, "N8": -1.28}}]}, "notes_on_the_results": {"doubts": ["In the surface with 3 acnac on its Ti atom and 3 H on its O atoms the ligands come within 2.6 Å of their periodic images, so its energy is that of a crowded layer."]}, "run_times": ["r²SCAN+rVV10 relaxation in our DFT code, with the learned potential PET-MAD choosing the steps, 16 runs (192 to 240 atoms): 134 to 1,077 s each on 16 vCPUs (AMD EPYC, AMD EPYC 9755, Intel Xeon).", "r²SCAN+rVV10 single point in our DFT code, with a search for lower electronic states, 16 runs (192 to 240 atoms): 296 to 1,531 s each on 16 vCPUs (AMD EPYC, AMD EPYC 9755, Intel Xeon, Intel Xeon 6975P-C).", "search for low forms with the learned potential PET-MAD and D3(BJ), 7 runs (195 to 240 atoms): 2,703 to 9,579 s each on 16 vCPUs (AMD EPYC, Intel Xeon).", "search for low forms with the learned potential PET-MAD and D3(BJ) (192 atoms): 4,160 s on 32 vCPUs (AMD EPYC).", "rev-vdW-DF2 single point in our DFT code, with a search for lower electronic states, 3 runs (192 to 240 atoms): 201 to 298 s each on 16 vCPUs (AMD EPYC, AMD EPYC 9755).", "RPBE single point in our DFT code, with a search for lower electronic states, 3 runs (192 to 240 atoms): 111 to 230 s each on 16 vCPUs (AMD EPYC 9755, Intel Xeon).", "HSE06-D3(BJ) single point in our DFT code, with a search for lower electronic states (192 atoms): 30 s on one H200.", "ωB97M-V single point in our DFT code, with a search for lower electronic states (192 atoms): 55 s on one H200.", "HSE06-D3(BJ) single point in our DFT code, with a search for lower electronic states, 2 runs (224 to 240 atoms): 32 to 37 s each on one H100.", "ωB97M-V single point in our DFT code, with a search for lower electronic states, 2 runs (224 to 240 atoms): 90 to 92 s each on one H100.", "search for a molecule's low forms with the learned potential OrbMol-v2 (16 atoms): 68 s on 8 vCPUs (Intel Xeon).", "r²SCAN+rVV10 relaxation of a molecule in our DFT code, with the learned potential OrbMol-v2 choosing the steps (16 atoms): 30 s on 16 vCPUs (AMD EPYC).", "r²SCAN+rVV10 single point of a molecule in our DFT code, with a search for lower electronic states (16 atoms): 53 s on 8 vCPUs (AMD EPYC).", "rev-vdW-DF2 single point of a molecule in our DFT code, with a search for lower electronic states (16 atoms): 33 s on 8 vCPUs (AMD EPYC).", "RPBE single point of a molecule in our DFT code, with a search for lower electronic states (16 atoms): 18 s on 8 vCPUs (AMD EPYC).", "HSE06-D3(BJ) single point of a molecule in our DFT code, with a search for lower electronic states (16 atoms): 19 s on one H200.", "ωB97M-V single point of a molecule in our DFT code, with a search for lower electronic states (16 atoms): 20 s on one H200."]}